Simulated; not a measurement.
{"formula": "ScHfCo10", "space_group": "Pmmm", "property": "electric field gradients and quadrupole couplings", "method": {"name": "r²SCAN", "program": "dft", "known_error": "In our tests on 74 crystals, none a known magnet or with a U, 83 quadrupole couplings lay typically 10% from the measured ones, but small ones can be far off, and in four salts with nearly degenerate d orbitals Fe's Mössbauer splittings were mostly 1.6 to 3 times too large."}, "notes": ["The gradients are for atoms at rest. Vzz is the tensor's principal value of largest size. A coupling is the size of eQVzz/h, for the isotope's tabulated quadrupole moment Q (Stone, IAEA, INDC(NDS)-0833, 2021). A site's number counts its element's sites in the structure's order.", "Spin–orbit coupling is left out, which can move the gradients at and beside Hf. In our tests it moved some heavy elements' by next to nothing, and Bi's in Bi₂Se₃ by over half.", "The gradients are those of the magnetic state, whose order, uneven filling of the orbitals or slight distortion can give a site a gradient or an asymmetry that the structure's symmetry forbids. Where it makes a site's atoms differ, the largest is given. An NQR line leaves out the hyperfine field of that order, which would split it.", "The remaining notes are on the crystal's structure and ground state.", "r²SCAN puts the magnetic metals Cr, Fe and Co too low in energy beside many of their compounds, so one that has been made can seem unstable, most of all where that element is among its competing phases.", "r²SCAN can give a metal moments that are too large, or that the real one lacks, and can choose the wrong order."], "caution": "Some of these results are doubtful; see the notes after them.", "structure": {"cell": {"a": 3.951, "b": 4.759, "c": 8.205}, "sites": [["Sc", "1a", 0, 0, 0], ["Hf", "1g", 0, 0.5, 0.5], ["Co", "1d", 0.5, 0, 0.5], ["Co", "1f", 0.5, 0.5, 0], ["Co", "2q", 0, 0, 0.3343], ["Co", "2r", 0, 0.5, 0.1643], ["Co", "4v", 0.5, 0.2503, 0.2512]], "relaxed_in": "r²SCAN", "starting_structure": "a calculated one from the Alexandria database"}, "values": {"sites": {"Sc": {"Vzz_1e21_V_per_m2": 4.59, "asymmetry": 0.13, "Vzz_axis": "along a", "isotope": "45Sc", "quadrupole_coupling_size_MHz": 24.4, "highest_NQR_line_MHz": 5.22}, "Hf": {"Vzz_1e21_V_per_m2": 27.8, "asymmetry": 0.03, "isotope": "177Hf", "quadrupole_coupling_size_MHz": 2262, "highest_NQR_line_MHz": 485}, "Co1": {"Vzz_1e21_V_per_m2": 7.06, "asymmetry": 0.85, "isotope": "59Co", "quadrupole_coupling_size_MHz": 71.7, "highest_NQR_line_MHz": 14.2}, "Co2": {"Vzz_1e21_V_per_m2": 7.1, "asymmetry": 0.62, "isotope": "59Co", "quadrupole_coupling_size_MHz": 72.1, "highest_NQR_line_MHz": 14.8}, "Co3": {"Vzz_1e21_V_per_m2": 0.64, "asymmetry": 0.72, "isotope": "59Co", "quadrupole_coupling_size_MHz": 6.46, "highest_NQR_line_MHz": 1.31}, "Co4": {"Vzz_1e21_V_per_m2": -2.78, "asymmetry": 0.38, "isotope": "59Co", "quadrupole_coupling_size_MHz": 28.2, "highest_NQR_line_MHz": 5.96}, "Co5": {"Vzz_1e21_V_per_m2": 6.77, "asymmetry": 0.72, "isotope": "59Co", "quadrupole_coupling_size_MHz": 68.8, "highest_NQR_line_MHz": 13.9}}}, "ground_state": {"method": "r²SCAN", "program": "dft", "energy_above_hull_meV_per_atom": 68, "magnetic_order": "ferromagnetic"}, "notes_on_the_results": {"notes": ["At Hf, Co1, Co2, Co3, Co4 and Co5, a coarser mesh of k-points may change the gradient by up to a quarter, or by 0.04 × 10²¹ V/m² where it is small.", "Where the asymmetry is near 1, Vzz's sign and axis say little."]}, "run_times": {"this_property": ["r²SCAN single point with electric field gradients, 2 runs (12 atoms, spin-polarised): 2.4 min (576 k-points) and 3.0 min (1,200 k-points) on 16 vCPUs (Intel Xeon)."]}}